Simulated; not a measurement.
{"formula": "Mn2InO5", "space_group": "Pbam", "property": "band gap and magnetic moments under pressure", "method": {"name": "r²SCAN+U (U = 1.7 eV on Mn), from cells of slightly less and more volume with the shape and atoms relaxed, at 0 K", "program": "dft", "known_error": "In our tests of r²SCAN on nine mostly stiff crystals without moments, the gap's dE/d ln V was on average 1.0 eV from the measured one and its dE/dP 7 meV per GPa, though a soft crystal's error per GPa can be many times that, and those tests say nothing of a magnet's slopes."}, "notes": ["The remaining notes are on the crystal's structure and ground state.", "In our tests on oxides, the gap in r²SCAN with a U missed measured ones by 0.5 eV on average, and was about as often too wide as too narrow.", "r²SCAN+U can choose the wrong magnetic order, or give one to a crystal that really has none."], "structure": {"cell": {"a": 7.627, "b": 8.02, "c": 5.62}, "sites": [["Mn", "4e", 0, 0, 0.2437], ["Mn", "4g", 0.1044, 0.3434, 0], ["In", "4h", 0.1537, 0.6469, 0.5], ["O", "4f", 0, 0.5, 0.2369], ["O", "4g", 0.1294, 0.9014, 0], ["O", "4h", 0.1432, 0.9174, 0.5], ["O", "8i", 0.1398, 0.1919, 0.2501]], "relaxed_in": "r²SCAN+U (U = 1.7 eV on Mn)", "starting_structure": "a calculated one from the Materials Project"}, "values": {"gap_slope_with_pressure_meV_per_GPa": 9.2, "gap_slope_with_log_volume_eV": -1.3, "least_direct_gap_slope_with_log_volume_eV": -1.36, "log_moment_slope_with_log_volume": 0.33, "hydrostatic_bulk_modulus_GPa": 142}, "ground_state": {"method": "r²SCAN+U", "program": "dft", "energy_above_hull_meV_per_atom": 6, "band_gap_eV": 1.44, "magnetic_order": "antiferromagnetic"}, "notes_on_the_results": {"notes": ["With 2% less and more volume (steps of 0.02 in ln V), and the shape and atoms relaxed, in the same magnetic order, the pressure changes by +2.79 and −2.87 GPa, which is a bulk modulus of 142 GPa. Each 1% of volume changes a by 0.92%, b by −0.14% and c by 0.22%.", "The r²SCAN+U gap changes by +29 meV when squeezed and by −23 meV when stretched, so dE/d ln V is −1.30 eV and dE/dP is 9.2 meV per GPa.", "The least direct gap changes by +31 meV when squeezed and by −23 meV when stretched, so its dE/d ln V is −1.36 eV and its dE/dP is 9.6 meV per GPa.", "The integral of the spin density's size, which is 0.91 μB per atom, changes by −0.64% when squeezed and by +0.68% when stretched, so d ln m/d ln V is 0.33."]}, "run_times": {"this_property": ["r²SCAN+U relaxation in a fixed cell, 8 runs (32 atoms, 120 k-points, spin-polarised): from 34 s (1 step) to 88 s (5 steps) on 16 vCPUs (AMD EPYC), summing to 8.8 min.", "r²SCAN+U single point with band energies, 3 runs (32 atoms, 120 k-points, bands at 59 k-points, spin-polarised): 31 to 46 s each on 16 vCPUs (AMD EPYC), summing to 2.0 min.", "Together these used 2.9 vCPU-hours."]}}